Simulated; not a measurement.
{"material": "amorphous Be₀.₆Ta₀.₄O₁.₆ on GaN", "family": "amorphous insulators on GaN and silicon carbide", "design": {"channel": "GaN", "host": "Be", "guest": "Ta", "share": 0.4, "nitrogen": 0}, "what": "one cell of amorphous Be₀.₆Ta₀.₄O₁.₆", "formula": "Be27Ta18O72", "method": "Quenched from the melt with the learned potential PET-MAD, which also gave the vibrations, and relaxed with its cell in r²SCAN (our DFT code). The gap with vibrations is from one snapshot, so its difference from the gap at rest is noisy. A gap is at Γ. It passes over one filled level for every 20 anions, and up to as many empty ones that are spread over fewer than ten atoms. The optical permittivity is from r²SCAN in VASP.", "check_against_measurements": {"summary": "Barriers for holes were compared with 18 photoemission values from three groups, mostly of simple oxides on GaN. A change of insulator within one group's values was 0.63 eV off, against 1.03 eV for predicting no change, but among the metal oxides alone it was hardly better than predicting no change. Barriers for electrons failed the same check (1.6 eV off, no better than no change), and oxynitrides, the interface's own dipole and the other properties are unchecked.", "properties": {"barrier for holes": {"bar": "missed, with an error in a change of 0.63 eV, where 0.5 was allowed and predicting no change gives 1.03", "least_change_taken_as_resolved": "0.65 eV"}}, "failed": {"barrier for electrons": "an error in a change of 1.63 eV, against a bar of 0.50 and 1.60 for predicting no change"}}, "known_limit": "Against 12 measured cases on GaN and SiC, ten of this method's conduction edges were within about 0.8 eV, as often high as low. MgO's was about 3 eV too low, and that of an oxide of Al and Ti 1.5 eV too high. So a change in the barrier for electrons between insulators was no better than predicting none.", "caveats": ["By our own rule, a cell is partly crystallised if its cations' strongest Bragg peak is over half a perfect crystal's. Glassy ones have 0.15 to 0.4 of it, and some lie between.", "The hybrid's gaps of these glasses can miss those of real films by about 2 eV either way. Silica's is 9.9 eV against a measured 8.9 (Afanas'ev and Stesmans, 2000), and MgO's barriers on GaN are 2.3 eV for holes and 0.1 for electrons, against a measured 1.2 and 2.8 (Supardan and colleagues, 2019)."], "quench_ps": 14.7, "partly_crystallised": false, "density_g_cm3": 5.441, "optical_permittivity_zz": 3.498, "gap_ev": {"r2scan": 4.127, "hse06": 5.258, "dielectric_dependent_pbe0": 6.379, "dielectric_dependent_pbe0_with_vibrations": 6.376}, "cations": {"Be": {"anions_around": 3.556, "median_bond_angstrom": 1.601}, "Ta": {"anions_around": 5.667, "median_bond_angstrom": 1.952}}, "largest_force_left_ev_angstrom": 0.015, "structure_from_learned_potential": {"lattice_angstrom": [[11.275, 0.0, 0.0], [0.0, 11.275, 0.0], [0.0, 0.0, 11.275]], "sites_fractional": [["O", 0.2097, 0.1965, 0.6565], ["Be", 0.2562, 0.4435, 0.6638], ["O", 0.3101, 0.3695, 0.7685], ["O", 0.762, 0.001, 0.6745], ["Be", 0.668, 0.6843, 0.7562], ["O", 0.0498, 0.6982, 0.4888], ["Ta", 0.0431, 0.8161, 0.2118], ["Ta", 0.7095, 0.6618, 0.1848], ["Ta", 0.9528, 0.0482, 0.3667], ["O", 0.233, 0.2621, 0.9783], ["O", 0.6539, 0.8392, 0.2258], ["Be", 0.4996, 0.0693, 0.4693], ["O", 0.6252, 0.0402, 0.1549], ["Ta", 0.7841, 0.9373, 0.1667], ["O", 0.9377, 0.6383, 0.6982], ["O", 0.3653, 0.7551, 0.7641], ["Be", 0.2012, 0.32, 0.8522], ["Be", 0.5127, 0.959, 0.9084], ["O", 0.5055, 0.3052, 0.5286], ["Ta", 0.3818, 0.6299, 0.1721], ["O", 0.2948, 0.4974, 0.1471], ["O", 0.8702, 0.1258, 0.495], ["O", 0.0619, 0.1459, 0.2874], ["O", 0.0532, 0.4545, 0.1438], ["O", 0.1842, 0.3531, 0.303], ["Ta", 0.8869, 0.3206, 0.8267], ["O", 0.5394, 0.2592, 0.2977], ["O", 0.3958, 0.9922, 0.9754], ["Ta", 0.3586, 0.558, 0.4617], ["O", 0.2793, 0.5833, 0.6334], ["O", 0.6076, 0.0257, 0.8407], ["Ta", 0.0575, 0.9359, 0.9233], ["O", 0.1927, 0.9018, 0.8511], ["O", 0.4778, 0.0022, 0.3498], ["O", 0.7947, 0.0432, 0.3035], ["O", 0.327, 0.1228, 0.1563], ["O", 0.0816, 0.2996, 0.484], ["Be", 0.0718, 0.2799, 0.3366], ["Ta", 0.0835, 0.5949, 0.6213], ["O", 0.7688, 0.2072, 0.8364], ["O", 0.4692, 0.6491, 0.5526], ["Ta", 0.324, 0.9976, 0.2593], ["Be", 0.1001, 0.6281, 0.3842], ["Be", 0.6993, 0.9407, 0.7849], ["O", 0.3396, 0.6706, 0.3333], ["Be", 0.4607, 0.7338, 0.853], ["Be", 0.5492, 0.9345, 0.2397], ["Ta", 0.2294, 0.0501, 0.566], ["O", 0.5676, 0.2314, 0.7117], ["O", 0.8239, 0.441, 0.7436], ["O", 0.3366, 0.7313, 0.0538], ["O", 0.5089, 0.2393, 0.0284], ["Be", 0.644, 0.1576, 0.8007], ["O", 0.5484, 0.6126, 0.1449], ["O", 0.7503, 0.2787, 0.1502], ["Be", 0.0296, 0.1114, 0.142], ["Be", 0.8164, 0.8155, 0.9266], ["O", 0.1738, 0.5311, 0.4469], ["O", 0.7358, 0.3139, 0.5306], ["O", 0.7319, 0.7172, 0.0199], ["O", 0.8107, 0.9384, 0.0038], ["Be", 0.8388, 0.5474, 0.6546], ["Be", 0.9827, 0.7683, 0.7363], ["O", 0.0877, 0.6676, 0.2586], ["Be", 0.0881, 0.2205, 0.9876], ["Be", 0.4085, 0.8547, 0.0428], ["O", 0.432, 0.8881, 0.1773], ["O", 0.0613, 0.0497, 0.5299], ["O", 0.0608, 0.293, 0.866], ["O", 0.9588, 0.8745, 0.6281], ["Ta", 0.9075, 0.3848, 0.1396], ["O", 0.804, 0.5271, 0.184], ["Ta", 0.6086, 0.2075, 0.1623], ["O", 0.8262, 0.7657, 0.4752], ["Be", 0.6239, 0.2364, 0.5694], ["Be", 0.1899, 0.384, 0.4397], ["O", 0.9896, 0.2357, 0.093], ["O", 0.9557, 0.2491, 0.6597], ["O", 0.2482, 0.9059, 0.6308], ["O", 0.1257, 0.7256, 0.7212], ["O", 0.5164, 0.8258, 0.9484], ["Be", 0.6294, 0.7419, 0.9287], ["O", 0.3856, 0.1645, 0.8179], ["Be", 0.3839, 0.67, 0.6632], ["Be", 0.6705, 0.9909, 0.5668], ["O", 0.3983, 0.1055, 0.5672], ["Be", 0.2376, 0.8178, 0.7445], ["O", 0.616, 0.8671, 0.5417], ["Be", 0.5011, 0.3427, 0.3987], ["O", 0.1148, 0.4317, 0.6719], ["O", 0.2548, 0.0526, 0.4017], ["O", 0.1933, 0.8972, 0.2324], ["O", 0.9176, 0.488, 0.5414], ["Be", 0.958, 0.8053, 0.4974], ["O", 0.5667, 0.649, 0.8373], ["O", 0.9906, 0.049, 0.7993], ["Ta", 0.3674, 0.1596, 0.9806], ["O", 0.9605, 0.9882, 0.183], ["O", 0.8711, 0.4, 0.9769], ["O", 0.9247, 0.3297, 0.3274], ["O", 0.7144, 0.8072, 0.8187], ["Ta", 0.401, 0.2547, 0.6617], ["O", 0.3043, 0.3848, 0.5392], ["O", 0.996, 0.8863, 0.3808], ["Be", 0.0951, 0.289, 0.6265], ["O", 0.6201, 0.1025, 0.5174], ["O", 0.658, 0.6449, 0.352], ["Be", 0.1802, 0.4333, 0.1943], ["O", 0.8623, 0.782, 0.2034], ["O", 0.9418, 0.8198, 0.8597], ["O", 0.7122, 0.6261, 0.6398], ["Ta", 0.677, 0.7192, 0.5006], ["O", 0.0652, 0.8198, 0.0501], ["Ta", 0.8922, 0.3282, 0.4992], ["Ta", 0.9286, 0.0402, 0.6486], ["O", 0.0987, 0.0732, 0.0185], ["O", 0.4544, 0.4665, 0.3695]]}, "structure_after_r2scan": {"lattice_angstrom": [[11.195, -0.087, 0.276], [-0.087, 11.202, 0.075], [0.276, 0.075, 11.331]], "sites_fractional": [["O", 0.2066, 0.1926, 0.6542], ["Be", 0.2532, 0.4417, 0.659], ["O", 0.3073, 0.3693, 0.7621], ["O", 0.7579, 0.0048, 0.6706], ["Be", 0.6706, 0.6845, 0.7629], ["O", 0.0568, 0.7025, 0.4922], ["Ta", 0.0435, 0.8136, 0.2123], ["Ta", 0.7125, 0.6635, 0.1877], ["Ta", 0.9559, 0.0476, 0.3678], ["O", 0.2307, 0.2713, 0.9802], ["O", 0.6538, 0.8406, 0.229], ["Be", 0.5012, 0.0662, 0.466], ["O", 0.6313, 0.0439, 0.1548], ["Ta", 0.7868, 0.9421, 0.1696], ["O", 0.9336, 0.6371, 0.7005], ["O", 0.3661, 0.751, 0.7657], ["Be", 0.1998, 0.321, 0.8519], ["Be", 0.5031, 0.9613, 0.9067], ["O", 0.5064, 0.3044, 0.5243], ["Ta", 0.3835, 0.6332, 0.1732], ["O", 0.3032, 0.4971, 0.1449], ["O", 0.8736, 0.1289, 0.4953], ["O", 0.0676, 0.147, 0.2832], ["O", 0.0596, 0.4527, 0.1378], ["O", 0.1878, 0.3562, 0.3004], ["Ta", 0.8857, 0.3184, 0.8272], ["O", 0.5278, 0.2562, 0.2924], ["O", 0.3848, 0.9919, 0.9774], ["Ta", 0.3622, 0.5585, 0.4611], ["O", 0.2785, 0.5833, 0.632], ["O", 0.6021, 0.0278, 0.8387], ["Ta", 0.0518, 0.9363, 0.924], ["O", 0.1873, 0.9042, 0.8442], ["O", 0.4776, 0.9989, 0.3497], ["O", 0.7967, 0.038, 0.31], ["O", 0.3298, 0.1273, 0.1582], ["O", 0.0823, 0.2971, 0.4829], ["Be", 0.0744, 0.2805, 0.3342], ["Ta", 0.0826, 0.5943, 0.6224], ["O", 0.7613, 0.2084, 0.8428], ["O", 0.4745, 0.6481, 0.5517], ["Ta", 0.3253, 0.9982, 0.2596], ["Be", 0.1062, 0.631, 0.387], ["Be", 0.6949, 0.9427, 0.783], ["O", 0.3405, 0.6732, 0.3354], ["Be", 0.4577, 0.7316, 0.8574], ["Be", 0.5495, 0.9336, 0.2402], ["Ta", 0.2295, 0.0457, 0.5659], ["O", 0.5659, 0.2305, 0.7074], ["O", 0.8216, 0.4384, 0.7471], ["O", 0.3324, 0.7325, 0.0572], ["O", 0.5081, 0.2358, 0.0188], ["Be", 0.638, 0.1615, 0.801], ["O", 0.5512, 0.6169, 0.1471], ["O", 0.7456, 0.2843, 0.1495], ["Be", 0.0343, 0.111, 0.1414], ["Be", 0.8161, 0.8181, 0.9315], ["O", 0.1755, 0.5314, 0.4475], ["O", 0.7353, 0.3162, 0.5301], ["O", 0.7314, 0.7274, 0.0215], ["O", 0.8299, 0.9447, 0.0069], ["Be", 0.836, 0.5457, 0.6566], ["Be", 0.982, 0.7657, 0.7395], ["O", 0.0888, 0.6651, 0.2612], ["Be", 0.0854, 0.2204, 0.986], ["Be", 0.4037, 0.8565, 0.0454], ["O", 0.4347, 0.8877, 0.1769], ["O", 0.0609, 0.0467, 0.5286], ["O", 0.0612, 0.2875, 0.8634], ["O", 0.9554, 0.8722, 0.6327], ["Ta", 0.9102, 0.3864, 0.1366], ["O", 0.8072, 0.5286, 0.1797], ["Ta", 0.6028, 0.2104, 0.1552], ["O", 0.8289, 0.7594, 0.4801], ["Be", 0.6228, 0.2352, 0.5654], ["Be", 0.1907, 0.3853, 0.4361], ["O", 0.985, 0.2319, 0.0934], ["O", 0.9523, 0.2462, 0.6614], ["O", 0.2507, 0.8982, 0.625], ["O", 0.1243, 0.7228, 0.7228], ["O", 0.5115, 0.8291, 0.9474], ["Be", 0.6271, 0.7462, 0.9338], ["O", 0.3786, 0.1628, 0.8167], ["Be", 0.3846, 0.6686, 0.6628], ["Be", 0.6708, 0.9919, 0.564], ["O", 0.3985, 0.102, 0.5665], ["Be", 0.2372, 0.8147, 0.744], ["O", 0.6182, 0.8653, 0.5446], ["Be", 0.4995, 0.342, 0.3945], ["O", 0.1114, 0.4287, 0.6704], ["O", 0.2561, 0.0548, 0.4023], ["O", 0.1933, 0.8992, 0.2328], ["O", 0.9199, 0.4886, 0.5428], ["Be", 0.9592, 0.8042, 0.5018], ["O", 0.5671, 0.6495, 0.8476], ["O", 0.9826, 0.047, 0.8007], ["Ta", 0.36, 0.1617, 0.981], ["O", 0.966, 0.9878, 0.1861], ["O", 0.8782, 0.4015, 0.9756], ["O", 0.9292, 0.331, 0.3265], ["O", 0.7165, 0.8116, 0.8207], ["Ta", 0.3996, 0.2521, 0.6596], ["O", 0.304, 0.386, 0.5342], ["O", 0.9957, 0.885, 0.382], ["Be", 0.0933, 0.2858, 0.6251], ["O", 0.6207, 0.102, 0.512], ["O", 0.6632, 0.6443, 0.3547], ["Be", 0.1847, 0.4328, 0.1892], ["O", 0.8618, 0.7823, 0.2057], ["O", 0.9437, 0.8126, 0.8648], ["O", 0.7093, 0.6236, 0.6454], ["Ta", 0.6753, 0.7156, 0.5051], ["O", 0.0685, 0.8194, 0.0511], ["Ta", 0.8938, 0.3285, 0.4977], ["Ta", 0.9277, 0.04, 0.6505], ["O", 0.1042, 0.0752, 0.0148], ["O", 0.4607, 0.4692, 0.3666]]}, "run_times": ["r²SCAN and HSE06 on the channel's crystal in our DFT code (4 atoms): 11 s on 16 vCPUs (Intel Xeon).", "melt, quench and vibrations of the glass with PET-MAD, 6 runs (117 atoms): 2,863 to 4,003 s each on 4 vCPUs (AMD EPYC).", "r²SCAN relaxation of the glass in our DFT code, 6 runs (117 atoms): 340 to 501 s each on 16 vCPUs (AMD EPYC, Intel Xeon).", "levels of the glass in our DFT code, once with HSE06 and twice with dielectric-dependent PBE0, 6 runs (117 atoms): 192 to 860 s each on 16 vCPUs (AMD EPYC, Intel Xeon).", "melt and quench of the insulator on the channel with PET-MAD, 10 runs (294 atoms): 1,228 to 2,573 s each on 16 vCPUs (AMD EPYC).", "r²SCAN relaxation of the stack in our DFT code, 10 runs (384 atoms): 313 to 788 s each on 16 vCPUs (AMD EPYC, Intel Xeon)."]}